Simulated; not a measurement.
{"formula": "HfIrPdGa", "space_group": "F-43m", "property": "Mössbauer parameters", "of": {"nucleus": "193Ir"}, "method": {"name": "r²SCAN", "program": "dft", "known_error": "In our tests its isomer shifts missed 7 measured ones by 0.12 mm/s on average, of a range of 2.5, but none was in an alloy."}, "notes": ["The parameters are for atoms at rest. They are calculated with harder PAW data than usual. Velocities are for the γ ray of 73 keV.", "The isomer shift is against Ir metal, from the density at the nucleus by a straight line that is fitted to the measured shifts of 7 sites. So few sites make the known error itself unsure, and five of them are complex ions, which we calculated in salts of our own choice.", "The values leave out spin–orbit coupling."], "values": {"sites": {"Ir": {"isomer_shift_mm_per_s": 0.95, "quadrupole_splitting_mm_per_s": 0}}}, "structure": {"cell": {"a": 6.343}, "sites": [["Hf", "4a", 0, 0, 0], ["Ir", "4c", 0.25, 0.25, 0.25], ["Pd", "4d", 0.75, 0.75, 0.75], ["Ga", "4b", 0.5, 0.5, 0.5]], "relaxed_in": "r²SCAN", "starting_structure": "a calculated one from the Alexandria database"}, "ground_state": {"method": "r²SCAN", "program": "dft", "energy_above_hull_meV_per_atom": 84, "magnetic_order": "none"}, "notes_on_the_results": {"notes": ["By Löwdin's projections, Ir's d orbitals hold 8.07 electrons. These counts move charge from anions to cations, so they compare only between sites with like neighbours, and to about 0.03 electron."]}, "run_times": {"this_property": ["r²SCAN single point with electric field gradients, 2 runs (4 atoms, 800 eV cutoff): 83 s (18×18×18 k-mesh) and 3.2 min (25×25×25 k-mesh) on 4 vCPUs (Intel Xeon).", "r²SCAN single point (4 atoms, 15×15×15 k-mesh): 25 s on 4 vCPUs (Intel Xeon).", "Together these used 20 vCPU-minutes."]}}